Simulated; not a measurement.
{"formula": "TbN", "space_group": "Fm-3m", "property": "relaxed structure and ground state", "method": {"name": "PBE+D3", "program": "our DFT code", "in_general": "The crystal is relaxed with density functional theory in our DFT code, a plane-wave PAW code, using PBE+D3, with spin. That is PBE, a GGA functional, with the D3(BJ) correction for dispersion forces. DFT starts from a learned potential's guess (PET-MAD or PET-OMat) where that lies near the starting structure, and from the starting structure too where the guess goes far. A few collinear magnetic orders are tried wherever a moment survives, and the relaxation keeps the starting symmetry unless such an order lowers it. All this is at 0 K, for perfectly ordered crystals, without zero-point energy, spin–orbit coupling or a Hubbard U.", "caveats": ["Holding 4f in the core can leave false steps in formation energy against La and Lu, which keep it in the valence. We haven't measured them in PBE+D3. A frozen 4f shell overstates the lanthanides' contraction. In our r²SCAN tests against measured cells, insulators' volumes were typically 2% too large with Pr or Nd and 1 to 2% too small with Dy to Tm, against 0.5% too large with Y, La or Lu.", "Our PAW files hold the 4f electrons of Tb in the core, as those of a trivalent ion, so its 4f moments and levels are left out unless a method treats that shell by name."]}, "notes": ["Tb is calculated as trivalent, with its 4f electrons held in the core, so their moment and levels are left out. Its PAW file is pslibrary's, regenerated by Quantum ESPRESSO 7.5's atomic code with an added f projector that was set by agreement with VASP.", "Holding 4f in the core can leave false steps in formation energy against La and Lu, which keep it in the valence. We haven't measured them in PBE+D3. A frozen 4f shell overstates the lanthanides' contraction. In our r²SCAN tests against measured cells, insulators' volumes were typically 2% too large with Pr or Nd and 1 to 2% too small with Dy to Tm, against 0.5% too large with Y, La or Lu."], "structure": {"cell": {"a": 4.91}, "sites": [["Tb", "4a", 0, 0, 0], ["N", "4b", 0.5, 0.5, 0.5]], "relaxed_in": "PBE+D3", "starting_structure": "a measured one from the Crystallography Open Database", "before_relaxation": {"space_group": "Fm-3m", "cell": {"a": 4.933}, "sites": [["Tb", "4a", 0, 0, 0], ["N", "4b", 0.5, 0.5, 0.5]]}}, "values": {"volume_Å3_per_atom": 14.79, "density_g_per_cm3": 9.71, "formation_energy_eV_per_atom": -1.773, "band_gap_eV": 0.0, "magnetic_order_without_4f_moments": "none"}, "measured": ["Measured at an unlisted temperature: a = 4.933 Å (Wyckoff, Crystal Structures, volume 1, 1963; COD 9008735). The relaxed volume is 1.4% smaller."], "notes_on_the_results": {"notes": ["Relaxed TbN: space group Fm-3m, 2 atoms in the primitive cell, 14.79 Å³ per atom, 9.71 g/cm³", "Neighbours: Tb has 6 N at 2.45 Å and 12 Tb at 3.47 Å [TbN₆ octahedron]. N has 6 Tb at 2.45 Å.", "Formation energy: −1.773 eV per atom, from hcp Tb (space group P6_3/mmc) and N₂ molecules.", "Magnetism: no moments. No lower state came from starting with parallel spins. Tb's 4f moment is left out, since its 4f electrons are held in the core.", "Band gap (PBE+D3): none, as the valence and conduction bands overlap, by at least 0.04 eV. The density of states at the Fermi level, averaged over about 0.1 eV, is under 0.02 per eV per atom."]}, "run_times": {"this_calculation": ["Our DFT code, PBE+D3 single point, 4 runs (2 atoms): from 2 s (7×7×7 k-mesh, spin-polarised) to 5 s (12×12×12 k-mesh, spin-polarised, light settings) on 4 vCPUs, summing to 11 s.", "Our DFT code, PBE+D3 relaxation, 2 runs (2 atoms): 14 s (15×15×15 k-mesh, 6 steps) and 16 s (19×19×19 k-mesh, 4 steps) on 4 vCPUs (Intel Xeon).", "Our DFT code, PBE+D3 single point with band energies, 3 runs (2 atoms, 11×11×11 k-mesh): from 2 s (bands at 232 k-points) to 2 s (bands at 11 k-points) on 4 vCPUs (AMD EPYC), summing to 6 s.", "s-dftd3, D3 dispersion energies at several volumes (2 atoms): 1 s on 4 vCPUs (Intel Xeon).", "Together these used 3.2 vCPU-minutes."]}}